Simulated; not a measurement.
{"property": "XPS core-level shifts at a defect", "host": "SiGe, ordered as zinc blende (the real alloy is random)", "formula": "SiGe", "space_group": "F-43m", "defect": "Sn on a site of Ge next to an interstitial F", "symbol": "Sn_Ge–F_i(+1)", "charge": 1, "series": ["Core-level shifts of Sn in SiGe, ordered as zinc blende (the real alloy is random)", "Core-level shifts of F in SiGe, ordered as zinc blende (the real alloy is random)", "Core-level shifts of the host's atoms around a guest on a site of Ge next to an interstitial F in SiGe, ordered as zinc blende (the real alloy is random)"], "method": "Every value is calculated by DFT, and not measured, in the plane-wave PAW program VASP 6.6.1. The cell has 216 sites, on a lattice from r²SCAN in our DFT code, with one mean-value k-point, a cutoff of 410 eV, a finer grid for the density than usual and the PAW files F, Ge_GW, Si_GW and Sn_d. The start is the lowest state of this charge in an earlier search of many sites, shapes and spins, in r²SCAN and HSE06. Its relaxation is in the meta-GGA r²SCAN, as a closed shell. That state's bonds, charges and core levels are used to choose at most three atoms, within 5.5 Å of the defect. On that structure, r²SCAN, the screened hybrid HSE06 and the GGA PBEsol give each one's binding energy as the difference of two total energies (ΔSCF), without and with a whole core hole. Its electron leaves the cell, the valence electrons relax, and the atoms and the other core electrons are held. The hole has no spin, and there is no spin–orbit coupling. Such an energy holds a constant of the PAW file, so only its shift is given, from a reference in the same supercell. Our own code aligns each cell with the perfect one by its far atoms' core levels, and takes out the potential of a charged defect's images, as Kumagai and Oba's point charges (Phys. Rev. B 89, 195205) in the crystal's calculated static permittivity. Bader charges are from critic2, with the smooth valence density summed in the whole density's basins, so they can differ from all-electron ones. The warm-ups start from neutral atoms' density, which in a charged cell draws a harmless warning from VASP's mixer (BRMIX).", "definitions": "A positive shift is to a higher binding energy. It's that between two peaks of one sample, with one Fermi level, in the limit of few defects. A defect that moves the Fermi level also moves all the peaks together, which isn't counted. A charged defect's own potential is counted, with no screening by free carriers or by a nearby defect of the other sign. The initial-state part is from the Kohn–Sham core level in the ground state, and the screening part is the rest, which is negative where the electrons screen the hole better than at the reference. The final state is the one that an SCF with a closed shell reached, and there are no satellites, widths or intensities. Few atoms lie beside a dilute defect, so a shift doesn't show that its peak could be seen. A small v is a vacancy.", "lab_check": "This method missed its lab check, whose mark was a mean miss of 25%. On 36 shifts of a host's atom with one or two known bonds changed, r²SCAN's mean miss was 0.63 eV, or 56% of the measured shifts' mean size (59% in HSE06 and 52% in PBEsol). Of the 34 that were measured at 0.3 eV or more, it gave 33 the right sign and 1 almost no shift, but it gave the smaller shift of Si–H in silicon the wrong sign. All are lines of O, C, Si, Ge or As, so no metal's line was checked, and none was measured at a lone defect in a bulk crystal. They are of the same bond at a surface, at an interface or in a film, where its strain, screening and charge differ. Our shift was too large in 13 of the 14 where our defect was charged (mostly O–H), and too small in 15 of the 22 where it was neutral. On 6 shifts between two forms of a guest, mostly in heavily doped or implanted samples, r²SCAN's mean miss was 2.55 eV (89%), with every sign right. Most of that miss is from two shifts in SiO₂ between forms of opposite charge, which it made about 2.5 times too large.", "known_error": "In our tests in r²SCAN, a cell about twice as large moved 35 shifts at 16 charged defects by a mean 0.02 eV (1.5% of their mean size) and at most 0.08, and 12 shifts at 6 neutral ones by a mean 0.04 eV (6%) and at most 0.15, at a deep defect in silicon. A cutoff of 600 eV with harder PAW files for the light elements moved 20 shifts by a mean 0.01 eV (0.7%). Like atoms' core levels in the perfect cells differ by up to 0.04 eV, and mostly by under 0.01, so a shift of under 0.1 eV means little. Searching 61 defects again, with three times the random moves, found a lower state at 7 of their 183 stable charges (4%).", "notes": ["Of the reference Sn_Ge(0): In the search for starts, the same atoms had a lower state as another defect, so this one is metastable.", "With one k-point, atoms that should be alike beside a deep defect in silicon can differ in their places and shifts, and the most shifted of them is the one given. This host's narrow gap probably gives it the same error.", "In our tests on a few gas molecules, the frozen core of this PAW file for Si made Si 2p shifts about 10% larger than all-electron ΔSCF's in PySCF with bonds to F or Cl, and about 20% with bonds to O."], "lines": [{"line": "Sn 3d", "atom": "Sn1", "which": "the defect's own Sn", "neighbours_in_r²SCAN": "1 F at 2.13 Å and 3 Si at 2.50 to 2.52 Å", "against": "the line of Sn_Ge(0) in the same crystal", "shift_eV": {"r²SCAN": 1.03, "HSE06": 1.09, "PBEsol": 0.87}, "agreement_between_methods": "The three methods agree on the sign. They span 0.22 eV, or 22% of their mean size.", "parts_in_r²SCAN_eV": {"initial_state": 0.97, "screening": 0.06}, "alignment_and_images_included_in_r²SCAN_eV": 0.21, "reference_sites_in_r²SCAN": [{"neighbours": "4 Si at 2.54 Å"}]}, {"line": "F 1s", "atom": "F2", "which": "the defect's own F", "neighbours_in_r²SCAN": "1 Si at 1.68 Å and 1 Sn at 2.13 Å", "against": "the line of F_i(-1) in the same crystal", "shift_eV": {"r²SCAN": 3.33, "HSE06": 3.41, "PBEsol": 3.04}, "agreement_between_methods": "The three methods agree on the sign. They span 0.37 eV, or 11% of their mean size.", "parts_in_r²SCAN_eV": {"initial_state": 2.73, "screening": 0.6}, "alignment_and_images_included_in_r²SCAN_eV": 0.41, "reference_sites_in_r²SCAN": [{"neighbours": "1 Si at 1.85 Å", "Bader_charge_e": -0.93}]}, {"line": "Si 2p", "atom": "Si3", "which": "the Si whose bonds the defect changes most, or one of several such, which is on or near a site of its own, 1.7 Å from the nearest part of the defect", "neighbours_in_r²SCAN": "1 F at 1.68 Å and 3 Ge at 2.37 Å", "against": "the line of Si in the perfect crystal", "shift_eV": {"r²SCAN": 1.32, "HSE06": 1.34, "PBEsol": 1.17}, "agreement_between_methods": "The three methods agree on the sign. They span 0.17 eV, or 13% of their mean size.", "parts_in_r²SCAN_eV": {"initial_state": 1.07, "screening": 0.25}, "alignment_and_images_included_in_r²SCAN_eV": 0.24, "reference_sites_in_r²SCAN": [{"neighbours": "4 Ge at 2.40 Å", "Bader_charge_e": 0.35}]}], "structure_in_r²SCAN": {"shape": "One Sn lies 0.79 Å from a 4-fold site of Ge, with 1 F at 2.13 Å and 3 Si at 2.50 to 2.52 Å. One F lies between the sites, with 1 Si at 1.68 Å and 1 Sn at 2.13 Å. Those two atoms are 2.13 Å apart.", "largest_force_eV_per_Å": 0.02, "triplet_above_the_closed_shell_at_this_structure_and_k_point_eV": 1.03, "nearest_and_most_shifted_atoms": {"columns": "atom, x, y and z (Å from the defect's middle), and initial-state shift (eV; F 1s, Ge 2p, Si 2p and Sn 3d) from its own site in the perfect crystal, or for one of the defect's own atoms from its reference. The initial-state shifts of Ge are rough here, with the d shell frozen, which has moved them by up to 0.6 eV, or more than their size", "rows": ["Sn1 -0.497 -0.573 -0.743 +0.97", "F2 0.498 0.573 0.744 +2.73", "Si3 1.627 1.579 1.467 +1.07", "Si4 1.470 -1.672 -1.824 +0.20", "Si5 -1.612 1.386 -1.837 +0.18", "Si6 -1.632 -1.704 1.195 +0.16", "Ge7 -0.031 2.801 2.643 +0.15", "Ge8 2.838 -0.105 2.615 +0.17", "Ge9 2.774 2.709 -0.275 +0.24", "Ge10 -0.071 -2.981 -3.129 +0.29", "Ge11 -2.930 -0.132 -3.142 +0.25", "Ge12 -2.952 -3.016 -0.292 +0.20", "Si13 -1.417 1.274 3.892 +0.30", "Ge14 -2.840 -0.107 2.510 +0.31", "Si15 1.334 -1.487 3.892 +0.30", "Si16 -1.454 -1.513 -4.457 +0.27", "Ge17 -0.042 -2.915 2.514 +0.30", "Ge18 -2.851 2.677 -0.249 +0.31", "Ge19 2.752 -2.928 -0.244 +0.30", "Si20 4.120 -1.490 1.122 +0.30"]}, "references": {"F_i(-1)": "One F lies between the sites, with 1 Si at 1.85 Å.", "Sn_Ge(0)": "One Sn lies on a 4-fold site of Ge, with 4 Si at 2.54 Å."}, "primitive_cell_Å": ["2.7734 -2.7734 0.0000", "-2.7734 0.0000 -2.7734", "2.7734 2.7734 0.0000"], "supercell_matrix": [[3, 6, 3], [3, 0, 3], [3, 0, -3]], "nearest_image_Å": 16.6}, "run_times": ["r²SCAN relaxation in VASP, with core levels and a triplet's single point, 3 runs (216 to 217 atoms): 1,341 to 2,379 s each on 16 vCPUs (AMD EPYC).", "r²SCAN relaxation of the perfect cell in VASP, with core levels (216 atoms): 697 s on 16 vCPUs (AMD EPYC).", "r²SCAN single point in VASP, and its Bader charges in critic2, 4 runs (216 to 217 atoms): 657 to 3,479 s each on 16 vCPUs (AMD EPYC).", "r²SCAN single points without a core hole and with each, in VASP, from a semilocal warm-up, 5 runs (216 to 217 atoms): 925 to 2,527 s each on 16 vCPUs (AMD EPYC, Intel Xeon).", "HSE06 single point without a core hole, in VASP, from a semilocal warm-up, 5 runs (216 to 217 atoms): 1,631 to 5,709 s each on 16 vCPUs (AMD EPYC, Intel Xeon).", "HSE06 single point with a core hole, in VASP, from a semilocal warm-up, 7 runs (216 to 217 atoms): 1,464 to 3,046 s each on 16 vCPUs (AMD EPYC, Intel Xeon).", "PBEsol single points without a core hole and with each, in VASP, from a semilocal warm-up, 5 runs (216 to 217 atoms): 280 to 1,481 s each on 16 vCPUs (AMD EPYC, Intel Xeon).", "PBEsol single point without a core hole, in VASP, from a semilocal warm-up (216 atoms): 227 s on 16 vCPUs (Intel Xeon)."]}